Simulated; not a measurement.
{"formula": "AgCuF6", "space_group": "R-3", "property": "a calculation that gave no result", "of": {"calculation": "a fit to the energies of spin orders", "settings": {"transition": "Curie"}}, "method": {"name": "a fit to the energies of spin orders, for the crystal as relaxed in r²SCAN", "program": "The DFT code for the ground state"}, "notes": ["The remaining notes are on the crystal's structure and ground state.", "r²SCAN can choose the wrong magnetic order, or give one to a crystal that really has none."], "caution": "Some of these results are doubtful; see the notes after them.", "structure": {"cell": {"a": 5.025, "c": 13.686}, "sites": [["Ag", "3a", 0, 0, 0], ["Cu", "3b", 0, 0, 0.5], ["F", "18f", 0.018, 0.3738, 0.246]], "relaxed_in": "r²SCAN", "starting_structure": "a calculated one from the Open Quantum Materials Database"}, "ground_state": {"method": "r²SCAN", "program": "dft", "energy_above_hull_meV_per_atom": 1, "magnetic_order": "ferrimagnetic"}, "notes_on_the_results": {"notes": ["Those differ slightly, which adds to the error of any difference between the runs, and can by itself fail a check.", "The calculation in r²SCAN gave no ordering temperature. The couplings were to be fitted to the energies of collinear orders. 15 runs were made, in cells of up to 32 atoms, of which 9 are left out, for moments that changed their sizes or directions. The k-meshes have 30 to 98 points. That leaves too few to fix the couplings, so there are no values. Spins that turn over or change size with their order don't follow a Heisenberg model.", "The remaining notes are on the crystal's structure and ground state.", "The crystal's relaxation began in space group P-1 with 8 atoms in the primitive cell, and ended within 0.03 Å of the higher symmetry of space group R-3.", "Without a U, the gap in r²SCAN of a compound with moments on an open d shell can be several times too narrow."]}, "run_times": {"this_calculation": ["r²SCAN single point, 2 runs (spin-polarised): 10 s (8 atoms, 98 k-points) and 19 s (16 atoms, 49 k-points) on 4 vCPUs (Intel Xeon).", "r²SCAN single point, 6 runs (spin-polarised): from 9 s to 25 s (both of those: 32 atoms, 30 k-points) on 16 vCPUs, summing to 1.7 min.", "r²SCAN single point, 4 runs (spin-polarised): from 25 s (16 atoms, 54 k-points) to 47 s (32 atoms, 30 k-points) on 16 vCPUs, summing to 2.1 min.", "r²SCAN single point, 3 runs (spin-polarised): from 21 s (8 atoms, 98 k-points) to 49 s (16 atoms, 49 k-points) on 4 vCPUs (Intel Xeon), summing to 1.7 min.", "Together these used 69 vCPU-minutes."]}}